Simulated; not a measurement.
{"formula": "CsKAl2Cl8", "space_group": "R-3", "property": "Bader charges", "method": {"name": "r²SCAN+rVV10, with Bader's analysis of the density", "program": "our DFT code", "known_error": "In our tests on over 100 crystals, our DFT code's and VASP's mean charges of an element differed by 0.01 e in the median, and by about 0.3 e at most, in perchlorates, where our DFT code's match a calculation with all the electrons."}, "notes": ["A Bader charge is not an oxidation state: in a salt it's usually smaller, and in an alloy it also counts how the atoms share the space.", "Our own script averages the atoms' charges, and gives any maximum of the density on a bond between two like atoms of a non-metal or metalloid to those atoms.", "The remaining notes are on the crystal's structure and ground state.", "The gap of a halide in r²SCAN+rVV10 is typically 25 to 35% too narrow, by our tests."], "structure": {"cell": {"a": 6.639, "c": 28.102}, "sites": [["Cs", "3a", 0, 0, 0], ["K", "3b", 0, 0, 0.5], ["Al", "6c", 0, 0, 0.2553], ["Cl", "6c", 0, 0, 0.3316], ["Cl", "18f", 0.006, 0.3903, 0.4367]], "relaxed_in": "r²SCAN+rVV10", "starting_structure": "a calculated one from the Alexandria database"}, "values": {"mean_charges_e": {"Cs": 0.89, "K": 0.88, "Al": 2.46, "Cl": -0.84}, "mean_basin_volumes_Å3": {"Cs": 37.5, "K": 22.0, "Al": 4.5, "Cl": 36.0}}, "ground_state": {"method": "r²SCAN+rVV10", "program": "our DFT code", "energy_above_hull_meV_per_atom": 7, "magnetic_order": "none"}, "run_times": {"this_property": ["Our DFT code, r²SCAN+rVV10 single point with Bader charges (12 atoms, 108 k-points): 33 s on 4 vCPUs (Intel Xeon)."]}}